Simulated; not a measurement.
{"formula": "BaMnO3", "space_group": "P6_3mc", "property": "the electronic and static permittivities, Born charges and optical vibrations at Γ", "method": {"name": "the dielectric response, starting from the crystal as relaxed in BLYP", "program": "our DFT code", "run_in": "BLYP", "as_run": ["Our DFT code calculated the response to a field and the vibrations at Γ by perturbation theory in BLYP, for the relaxed crystal, in its magnetic order and averaged over that order's domains."], "by_quantity": ["birefringence: BLYP, of the electrons alone, at long wavelengths; in size", "refractive index: BLYP, of the electrons alone, at long wavelengths"], "in_general": "Perturbation theory gives the electronic permittivity and, except in most magnets, the Born charges. Where it can't take the ground state's functional, another stands in. Harmonic vibrations give the ions' part. Against measurements, r²SCAN's electronic permittivity was typically 5% off (HSE06's 2%), at worst 31% high or 66% low, and the top frequency 3%. Across 120 crystals, r²SCAN's static permittivity was typically 4% off below 20, and 21% above. Our DFT code gives the electrons' response and force constants. A repeat uses VASP. Our own scripts take slopes where runs give only forces or Berry phases, impose symmetry and sum rules, find the modes, and apply Gonze and Lee's formulas."}, "notes": ["Our DFT code calculated the response to a field and the vibrations at Γ by perturbation theory in BLYP, for the relaxed crystal, in its magnetic order and averaged over that order's domains."], "values": {"electronic_permittivity": 5.44, "static_permittivity": 24.9, "refractive_index": 2.332, "birefringence": 0.773, "lowest_optical_vibration_at_Γ_in_cm⁻¹": 60, "highest_vibration_at_Γ_without_the_longitudinal_shift_in_cm⁻¹": 632, "highest_vibration_at_Γ_with_the_longitudinal_shift_in_cm⁻¹": 632}, "structure": {"cell": {"a": 5.861, "c": 4.921}, "sites": [["Ba", "2b", "1/3", "2/3", 0], ["Mn", "2a", 0, 0, 0.1829], ["O", "6c", 0.1463, 0.8537, 0.4301]], "relaxed_in": "BLYP", "starting_structure": "a calculated one from the Materials Project"}, "notes_on_the_results": {"notes": ["Electronic permittivity ε∞, with the ions held: 4.19 in the plane of a and b and 7.94 along c, with a mean of 5.44. Well below the gap and above the vibrations, the mean gives a refractive index of 2.332, and the birefringence is 0.773, with the higher index for a field along c.", "Born charges in e, as means over directions: Ba +2.98 (principal values +2.57, +3.18 and +3.18), Mn +3.42 (principal values +1.91, +1.91 and +6.44), O −2.13 (principal values −3.02, −2.20 and −1.17). For a shift and a field along c they are +2.57, +6.44 and −3.00.", "Static permittivity, with the ions free and the cell held: 16.6 in the plane of a and b and 41.6 along c, with a mean of 24.9. Of the 19.5 that the ions add to the mean, 7.50 comes from the vibration at 111 cm⁻¹ (kinetic energy 43% Ba, 31% O and 26% Mn), 6.19 from that at 60 cm⁻¹ (43% Ba, 31% Mn and 26% O) and 5.01 from that at 327 cm⁻¹ (54% O and 46% Mn). The polar vibrations' mean frequency, weighted by what each adds and taken over inverse squares, is 91 cm⁻¹.", "Optical vibrations at Γ, without the longitudinal shift, run from 60 to 632 cm⁻¹, and number 27. The lowest one's kinetic energy is 43% Ba, 31% Mn and 26% O, and the highest one's 100% O. With the field that a long polar wave brings, the highest frequency in any direction is 632 cm⁻¹."]}, "run_times": {"this_calculation": ["Our DFT code, BLYP DFPT Γ-point phonons, permittivity and Born charges with their ground state (20 atoms, 48 k-points, 192-point k-mesh for the field's response in a reduced basis, spin-polarised): 6.6 min on 16 vCPUs (AMD EPYC)."]}}